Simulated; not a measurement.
{"material": "amorphous Sr₀.₇Ta₀.₃O₁.₄₅ on 4H-SiC", "family": "amorphous insulators on GaN and silicon carbide", "design": {"channel": "4H-SiC", "host": "Sr", "guest": "Ta", "share": 0.3, "nitrogen": 0}, "what": "one cell of amorphous Sr₀.₇Ta₀.₃O₁.₄₅", "formula": "Sr28Ta12O58", "method": "Quenched from the melt with the learned potential PET-MAD, which also gave the vibrations, and relaxed with its cell in r²SCAN (our DFT code). The gap with vibrations is from one snapshot, so its difference from the gap at rest is noisy. A gap is at Γ. It passes over one filled level for every 20 anions, and up to as many empty ones that are spread over fewer than ten atoms. Our DFT code is version 0.2.0, and VASP is version 6.6.1, in our patched build r10. PET-MAD gives forces in two ways, as the gradient of its energy and by a quicker direct prediction, which needn't agree with it. This cell was quenched with the gradient, and the glasses in the method's own check against measurements with the direct forces. The optical permittivity is from r²SCAN in VASP.", "check_against_measurements": {"summary": "Barriers for holes were compared with 18 photoemission values from three groups, mostly of simple oxides on GaN. A change of insulator within one group's values was 0.63 eV off, against 1.03 eV for predicting no change, but among the metal oxides alone it was hardly better than predicting no change. Barriers for electrons failed the same check (1.6 eV off, no better than no change), and oxynitrides, the interface's own dipole and the other properties are unchecked.", "properties": {"barrier for holes": {"bar": "missed, with an error in a change of 0.63 eV, where 0.5 was allowed and predicting no change gives 1.03", "least_change_taken_as_resolved": "0.65 eV"}}, "failed": {"barrier for electrons": "an error in a change of 1.63 eV, against a bar of 0.50 and 1.60 for predicting no change"}}, "known_limit": "Against 12 measured cases on GaN and SiC, ten of this method's conduction edges were within about 0.8 eV, as often high as low. MgO's was about 3 eV too low, and that of an oxide of Al and Ti 1.5 eV too high. So a change in the barrier for electrons between insulators was no better than predicting none.", "caveats": ["By our own rule, a cell is partly crystallised if its cations' strongest Bragg peak is over half a perfect crystal's. Glassy ones have 0.15 to 0.4 of it, and some lie between.", "The hybrid's gaps of these glasses can miss those of real films by about 2 eV either way. Silica's is 9.9 eV against a measured 8.9 (Afanas'ev and Stesmans, 2000), and MgO's barriers on GaN are 2.3 eV for holes and 0.1 for electrons, against a measured 1.2 and 2.8 (Supardan and colleagues, 2019)."], "quench_ps": 13.8, "partly_crystallised": false, "density_g_cm3": 5.212, "optical_permittivity_zz": 3.132, "gap_ev": {"r2scan": 3.22, "hse06": 4.174, "dielectric_dependent_pbe0": 5.499, "dielectric_dependent_pbe0_with_vibrations": 5.449}, "cations": {"Sr": {"anions_around": 6.071, "median_bond_angstrom": 2.548}, "Ta": {"anions_around": 4.75, "median_bond_angstrom": 1.878}}, "largest_force_left_ev_angstrom": 0.026, "structure_from_learned_potential": {"lattice_angstrom": [[12.15, 0.0, 0.0], [0.0, 12.15, 0.0], [0.0, 0.0, 12.15]], "sites_fractional": [["Sr", 0.6109, 0.8468, 0.242], ["Sr", 0.2958, 0.8881, 0.8039], ["Sr", 0.9532, 0.2864, 0.8491], ["Ta", 0.4138, 0.0902, 0.3075], ["Sr", 0.3621, 0.9542, 0.0723], ["O", 0.3392, 0.0246, 0.4326], ["O", 0.4552, 0.9131, 0.7029], ["Sr", 0.3501, 0.6604, 0.2445], ["O", 0.2119, 0.8115, 0.2124], ["O", 0.9372, 0.0002, 0.0834], ["O", 0.6562, 0.5302, 0.5193], ["O", 0.9536, 0.5412, 0.244], ["O", 0.2335, 0.1405, 0.6984], ["Sr", 0.1708, 0.951, 0.3602], ["O", 0.1667, 0.7882, 0.48], ["O", 0.6615, 0.0195, 0.6731], ["O", 0.8751, 0.3399, 0.0254], ["O", 0.2175, 0.624, 0.0669], ["Ta", 0.5512, 0.7719, 0.9837], ["O", 0.3953, 0.5172, 0.6818], ["Ta", 0.4455, 0.3957, 0.7675], ["O", 0.2758, 0.0591, 0.2198], ["Sr", 0.2796, 0.578, 0.8688], ["O", 0.1195, 0.3419, 0.1818], ["Sr", 0.4615, 0.487, 0.4676], ["O", 0.8912, 0.96, 0.6504], ["Sr", 0.2088, 0.4112, 0.6134], ["Sr", 0.0544, 0.4926, 0.0819], ["O", 0.8672, 0.6695, 0.5279], ["O", 0.4733, 0.7591, 0.1229], ["O", 0.3646, 0.3329, 0.5237], ["O", 0.999, 0.7412, 0.066], ["O", 0.929, 0.7288, 0.7816], ["Ta", 0.1488, 0.7605, 0.084], ["O", 0.6461, 0.7652, 0.5843], ["Sr", 0.7466, 0.8338, 0.7475], ["Sr", 0.9804, 0.2074, 0.4857], ["Ta", 0.9151, 0.9974, 0.2344], ["O", 0.415, 0.7369, 0.9033], ["O", 0.3414, 0.0653, 0.8976], ["Sr", 0.2542, 0.3555, 0.3368], ["O", 0.4008, 0.4842, 0.2714], ["O", 0.8585, 0.4782, 0.7694], ["O", 0.3134, 0.2604, 0.0076], ["Sr", 0.3968, 0.1588, 0.5791], ["Sr", 0.4459, 0.3708, 0.1148], ["Sr", 0.7578, 0.3609, 0.6142], ["Sr", 0.6739, 0.5031, 0.879], ["O", 0.0941, 0.0308, 0.5322], ["O", 0.0557, 0.5685, 0.6408], ["Sr", 0.5208, 0.9217, 0.5305], ["O", 0.4341, 0.2331, 0.7743], ["O", 0.7045, 0.7083, 0.3467], ["O", 0.6321, 0.6983, 0.8636], ["O", 0.2749, 0.3643, 0.8016], ["O", 0.5938, 0.4029, 0.7271], ["Sr", 0.9797, 0.8981, 0.9056], ["Sr", 0.1527, 0.1739, 0.1065], ["Ta", 0.7192, 0.6651, 0.4929], ["O", 0.1861, 0.8622, 0.978], ["O", 0.5344, 0.0989, 0.4212], ["O", 0.0686, 0.5351, 0.8777], ["O", 0.7514, 0.2551, 0.2116], ["O", 0.1284, 0.185, 0.8979], ["Sr", 0.9321, 0.3411, 0.2607], ["Ta", 0.8003, 0.0846, 0.692], ["Sr", 0.8625, 0.7038, 0.2096], ["Ta", 0.2804, 0.2096, 0.868], ["O", 0.1039, 0.9334, 0.7531], ["O", 0.7937, 0.1595, 0.5534], ["O", 0.7847, 0.2191, 0.7723], ["O", 0.6918, 0.7868, 0.0729], ["O", 0.1017, 0.3529, 0.4614], ["O", 0.2686, 0.7081, 0.6917], ["O", 0.9826, 0.121, 0.2954], ["O", 0.4598, 0.464, 0.9031], ["O", 0.8066, 0.9923, 0.8508], ["Sr", 0.7082, 0.1605, 0.377], ["Sr", 0.4877, 0.7056, 0.7119], ["Sr", 0.0034, 0.8155, 0.5937], ["Ta", 0.7329, 0.2932, 0.0669], ["O", 0.2478, 0.5595, 0.4719], ["O", 0.4967, 0.0019, 0.2113], ["O", 0.8606, 0.3614, 0.4439], ["O", 0.9725, 0.8711, 0.2939], ["O", 0.6402, 0.4128, 0.0558], ["O", 0.6655, 0.1776, 0.9952], ["Sr", 0.9925, 0.5173, 0.4462], ["Sr", 0.5413, 0.0716, 0.8259], ["O", 0.7623, 0.9938, 0.2526], ["Sr", 0.729, 0.9943, 0.0295], ["Ta", 0.271, 0.6951, 0.5375], ["Ta", 0.1006, 0.0671, 0.6777], ["Ta", 0.9741, 0.581, 0.7673], ["O", 0.4124, 0.7289, 0.4862], ["O", 0.4137, 0.2379, 0.2683], ["O", 0.9861, 0.169, 0.6919], ["O", 0.5478, 0.9224, 0.9609]]}, "structure_after_r2scan": {"lattice_angstrom": [[12.095, -0.473, -0.267], [-0.473, 11.787, -0.029], [-0.267, -0.029, 12.436]], "sites_fractional": [["Sr", 0.6218, 0.8583, 0.2499], ["Sr", 0.3068, 0.9481, 0.8383], ["Sr", 0.9179, 0.2619, 0.8551], ["Ta", 0.4131, 0.131, 0.3482], ["Sr", 0.3846, 0.9787, 0.1168], ["O", 0.3564, 0.0168, 0.4482], ["O", 0.4314, 0.9777, 0.6955], ["Sr", 0.3717, 0.6619, 0.2545], ["O", 0.2319, 0.8246, 0.2314], ["O", 0.9644, 0.0093, 0.0882], ["O", 0.6591, 0.5, 0.5003], ["O", 0.9391, 0.5289, 0.2596], ["O", 0.2055, 0.1266, 0.7555], ["Sr", 0.1761, 0.9632, 0.3721], ["O", 0.165, 0.7979, 0.4864], ["O", 0.6765, 0.9656, 0.6849], ["O", 0.8749, 0.3794, 0.0222], ["O", 0.2286, 0.6283, 0.0883], ["Ta", 0.549, 0.8008, 0.9849], ["O", 0.394, 0.3876, 0.5958], ["Ta", 0.437, 0.3807, 0.7394], ["O", 0.296, 0.0959, 0.2367], ["Sr", 0.2907, 0.5499, 0.909], ["O", 0.1025, 0.3352, 0.1775], ["Sr", 0.4877, 0.3914, 0.4197], ["O", 0.9298, 0.9478, 0.6426], ["Sr", 0.1995, 0.4537, 0.6044], ["Sr", 0.0467, 0.4951, 0.0862], ["O", 0.846, 0.6702, 0.5484], ["O", 0.4754, 0.7834, 0.1206], ["O", 0.3288, 0.2442, 0.4133], ["O", 0.013, 0.7309, 0.0846], ["O", 0.9324, 0.7093, 0.8037], ["Ta", 0.1655, 0.7655, 0.1047], ["O", 0.6251, 0.732, 0.5976], ["Sr", 0.7625, 0.8011, 0.7475], ["Sr", 0.9744, 0.1947, 0.49], ["Ta", 0.928, 0.9971, 0.2329], ["O", 0.4089, 0.7605, 0.9041], ["O", 0.3068, 0.1187, 0.9729], ["Sr", 0.2178, 0.3843, 0.33], ["O", 0.4013, 0.4732, 0.2646], ["O", 0.851, 0.4581, 0.7871], ["O", 0.3128, 0.358, 0.9879], ["Sr", 0.3375, 0.144, 0.5962], ["Sr", 0.4551, 0.3579, 0.1288], ["Sr", 0.7004, 0.2981, 0.5826], ["Sr", 0.6619, 0.5148, 0.8565], ["O", 0.1282, 0.0556, 0.5494], ["O", 0.036, 0.5612, 0.6499], ["Sr", 0.5262, 0.952, 0.5326], ["O", 0.4109, 0.2288, 0.7988], ["O", 0.6984, 0.7086, 0.3557], ["O", 0.6261, 0.7229, 0.8714], ["O", 0.2689, 0.3778, 0.778], ["O", 0.5899, 0.3604, 0.736], ["Sr", 0.0005, 0.8803, 0.9199], ["Sr", 0.1452, 0.163, 0.109], ["Ta", 0.7002, 0.6536, 0.4969], ["O", 0.2009, 0.8736, 0.0023], ["O", 0.5379, 0.1726, 0.4837], ["O", 0.079, 0.5272, 0.887], ["O", 0.747, 0.2552, 0.183], ["O", 0.1106, 0.2314, 0.9223], ["Sr", 0.9278, 0.3259, 0.261], ["Ta", 0.8114, 0.0546, 0.6764], ["Sr", 0.8592, 0.6932, 0.215], ["Ta", 0.2603, 0.2435, 0.8864], ["O", 0.1143, 0.9076, 0.7595], ["O", 0.7877, 0.0965, 0.5322], ["O", 0.762, 0.1887, 0.7353], ["O", 0.6923, 0.8118, 0.0727], ["O", 0.0777, 0.3698, 0.4657], ["O", 0.2943, 0.6583, 0.6416], ["O", 0.0104, 0.1151, 0.3051], ["O", 0.4618, 0.5254, 0.8081], ["O", 0.8482, 0.9844, 0.8405], ["Sr", 0.6829, 0.16, 0.3446], ["Sr", 0.4717, 0.7262, 0.7269], ["Sr", 0.0222, 0.7768, 0.6117], ["Ta", 0.7352, 0.3145, 0.0484], ["O", 0.2466, 0.5762, 0.4224], ["O", 0.5139, 0.0141, 0.2886], ["O", 0.8285, 0.3156, 0.4308], ["O", 0.9697, 0.8643, 0.291], ["O", 0.6264, 0.4173, 0.0272], ["O", 0.7138, 0.1929, 0.9544], ["Sr", 0.9345, 0.4974, 0.4583], ["Sr", 0.5743, 0.1094, 0.801], ["O", 0.7761, 0.0062, 0.2354], ["Sr", 0.7581, 0.0047, 0.0116], ["Ta", 0.2833, 0.7075, 0.4998], ["Ta", 0.0795, 0.0447, 0.6868], ["Ta", 0.9736, 0.5616, 0.7837], ["O", 0.417, 0.7649, 0.4463], ["O", 0.5104, 0.2472, 0.2775], ["O", 0.9757, 0.1594, 0.695], ["O", 0.5512, 0.9577, 0.961]]}, "run_times": ["r²SCAN and HSE06 on the channel's crystal in our DFT code (8 atoms): 8 s on 16 vCPUs (Intel Xeon).", "melt and quench of the insulator on the channel with PET-MAD, 10 runs (278 atoms): 995 to 1,863 s each on 16 vCPUs (AMD EPYC).", "r²SCAN relaxation of the stack in our DFT code, 10 runs (374 atoms): 281 to 1,014 s each on 16 vCPUs (AMD EPYC, Intel Xeon).", "melt, quench and vibrations of the glass with PET-MAD, on its energy's gradient, 6 runs (98 atoms): 3,534 to 4,335 s each on 4 vCPUs (AMD EPYC).", "r²SCAN relaxation of the glass in our DFT code, 6 runs (98 atoms): 167 to 680 s each on 16 vCPUs (AMD EPYC, Intel Xeon).", "levels of the glass in our DFT code, once with HSE06 and twice with dielectric-dependent PBE0, 6 runs (98 atoms): 244 to 794 s each on 16 vCPUs (AMD EPYC, Intel Xeon)."]}